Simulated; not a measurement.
{"formula": "Ti4Nb3Al9", "space_group": "P4/mmm", "property": "Bader charges", "method": {"name": "r²SCAN, with Bader's analysis of the density", "program": "our DFT code", "known_error": "In our tests on over 100 crystals, our DFT code's and VASP's mean charges of an element differed by 0.01 e in the median, and by about 0.3 e at most, in perchlorates, where our DFT code's match a calculation with all the electrons."}, "notes": ["Sites are numbered by element in the order of the structure's list, and are given only where an element's atoms differ by 0.05 e or more.", "A Bader charge is not an oxidation state: in a salt it's usually smaller, and in an alloy it also counts how the atoms share the space.", "Our own script averages the atoms' charges, and gives any maximum of the density on a bond between two like atoms of a non-metal or metalloid to those atoms.", "Electrons between the atoms, as in an electride, count as an atom's unless the density has a maximum there."], "values": {"mean_charges_e": {"Ti": 0.97, "Nb": -0.32, "Al": -0.32}, "charges_of_unlike_sites_e": {"Ti1": 0.99, "Ti2": 1.01, "Ti3": 0.94, "Nb1": -0.39, "Nb2": -0.29, "Al1": -0.16, "Al2": -0.34}, "mean_basin_volumes_Å3": {"Ti": 11.8, "Nb": 20.1, "Al": 16.8}}, "structure": {"cell": {"a": 5.623, "c": 8.19}, "sites": [["Ti", "1a", 0, 0, 0], ["Ti", "1c", 0.5, 0.5, 0], ["Ti", "2e", 0, 0.5, 0.5], ["Nb", "1b", 0, 0, 0.5], ["Nb", "2f", 0, 0.5, 0], ["Al", "1d", 0.5, 0.5, 0.5], ["Al", "8r", 0.2499, 0.2499, 0.2505]], "relaxed_in": "r²SCAN", "starting_structure": "a calculated one from the Materials Project"}, "ground_state": {"method": "r²SCAN", "program": "our DFT code", "energy_above_hull_meV_per_atom": 47, "magnetic_order": "none"}, "run_times": {"this_property": ["Our DFT code, r²SCAN single point with Bader charges (16 atoms, 384 k-points): 92 s on 4 vCPUs (AMD EPYC)."]}}